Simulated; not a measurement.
{"formula": "Ba2Mg2P3", "space_group": "C2/m", "property": "Seebeck coefficient against doping and temperature", "of": {"carriers": "holes"}, "method": {"name": "Boltzmann equation at a constant relaxation time, on r²SCAN's bands with spin–orbit coupling and without rVV10", "program": "The DFT code and BoltzTraP2 26.3.1", "known_error": "In our tests on 18 doped crystals with gaps under 1 eV in r²SCAN, it missed 76 measured coefficients by 24 μV/K in the median, and nine in ten by under 100. Our checks add no k-points between the lines that a note describes, so a value can occasionally be off by several times what they show, above all where many bands cross near an edge, as in a supercell."}, "notes": ["The undoped values hang on the gap, and the coefficient above all on the assumption that electrons and holes have the same relaxation time. At 300 K they hold only for a perfect crystal, since a real one's defects can outnumber so few carriers.", "Each mass is that of one parabolic band with as many holes and the same conductivity or Seebeck coefficient. Those are of the holes alone, and count the undoped crystal's own among them.", "While one sign of carrier conducts, the coefficient depends on how the relaxation time changes with energy, and not on its length. The second set of values has scattering in proportion to the density of states, which in doped crystals missed measurements by more, nearly always falling short, and sometimes had the wrong sign.", "The highest power factor is sought among the dopings of 10¹⁷ to 10²¹ per cm³ that give the coefficient the carriers' own sign, and leave the Fermi level within 0.5 eV of the gap.", "Doping only moves the Fermi level in the static crystal's bands, which is crude at 10²¹ per cm³. Phonon drag and polarons are left out, and whether the crystal can be so doped or so heated isn't calculated."], "caution": "Some of these results are doubtful; see the notes after them.", "values": {"net_doping_per_cm3": [1e+18, 1e+19, 1e+20, 1e+21], "seebeck_coefficient_microvolt_per_K": {"300 K": [533, 336, 150, 9], "600 K": [373, 402, 210, 27], "900 K": [-90, 207, 237, 49]}, "seebeck_coefficient_with_scattering_by_density_of_states_microvolt_per_K": {"300 K": [486, 290, 118, 13], "600 K": [313, 368, 180, 20], "900 K": [-140, 152, 212, 34]}, "seebeck_coefficient_by_axis_microvolt_per_K": {"best conducting": {"300 K": [535, 338, 154, 16], "600 K": [372, 409, 218, 35], "900 K": [-93, 210, 246, 54]}, "second": {"300 K": [530, 333, 144, -34], "600 K": [444, 384, 186, -30], "900 K": [-7, 249, 207, -2]}, "third": {"300 K": [499, 301, 114, 3], "600 K": [-76, 358, 182, 44], "900 K": [-311, -114, 230, 176]}}, "conductivity_over_relaxation_time_1e18_per_ohm_m_s": {"300 K": [0.031, 0.31, 2.9, 15], "600 K": [0.034, 0.25, 2.4, 14], "900 K": [0.26, 0.32, 2.0, 12]}, "conductivity_over_relaxation_time_by_axis_1e18_per_ohm_m_s": {"best conducting": {"300 K": [0.066, 0.66, 6.1, 40], "600 K": [0.076, 0.56, 5.4, 36], "900 K": [0.62, 0.73, 4.7, 32]}, "second": {"300 K": [0.024, 0.24, 2.2, 5.7], "600 K": [0.023, 0.18, 1.7, 5.3], "900 K": [0.14, 0.19, 1.2, 4.7]}, "third": {"300 K": [0.0024, 0.024, 0.18, 0.53], "600 K": [0.0034, 0.015, 0.13, 0.54], "900 K": [0.043, 0.031, 0.11, 0.68]}}, "undoped_seebeck_coefficient_microvolt_per_K": {"300 K": -202, "600 K": -149, "900 K": -131}, "undoped_seebeck_coefficient_with_scattering_by_density_of_states_microvolt_per_K": {"300 K": -257, "600 K": -203, "900 K": -175}, "undoped_seebeck_coefficient_by_axis_microvolt_per_K": {"best conducting": {"300 K": -223, "600 K": -161, "900 K": -134}, "second": {"300 K": 7, "600 K": -4, "900 K": -52}, "third": {"300 K": -556, "600 K": -412, "900 K": -321}}, "undoped_conductivity_over_relaxation_time_1e18_per_ohm_m_s": {"300 K": 3.5e-05, "600 K": 0.026, "900 K": 0.27}, "undoped_conductivity_over_relaxation_time_by_axis_1e18_per_ohm_m_s": {"best conducting": {"300 K": 7.5e-05, "600 K": 0.059, "900 K": 0.63}, "second": {"300 K": 2.1e-05, "600 K": 0.014, "900 K": 0.14}, "third": {"300 K": 7.8e-06, "600 K": 0.0051, "900 K": 0.047}}, "undoped_carriers_of_each_sign_per_cm3": {"300 K": 460000000000000.0, "600 K": 4e+17, "900 K": 4.8e+18}, "fermi_level_below_the_valence_band_top_eV": {"300 K": [-0.1, -0.04, 0.04, 0.24], "600 K": [-0.25, -0.13, 0.0, 0.24], "900 K": [-0.3, -0.23, -0.06, 0.23]}, "conductivity_mass_in_electron_masses": {"300 K": [0.91, 0.92, 0.99, 1.8], "600 K": [1.1, 1.1, 1.2, 2.0], "900 K": [1.4, 1.4, 1.4, 2.3]}, "seebeck_mass_in_electron_masses": {"300 K": [1.4, 1.4, 1.3, null], "600 K": [1.2, 1.2, 1.1, 0.44], "900 K": [1.0, 1.0, 0.98, 0.55]}, "highest_power_factor_over_relaxation_time_1e10_W_per_m_K2_s": {"300 K": 6.5, "600 K": 11, "900 K": 12}, "doping_at_that_power_factor_per_cm3": {"300 K": 9e+19, "600 K": 1e+20, "900 K": 2e+20}, "seebeck_coefficient_at_that_power_factor_microvolt_per_K": {"300 K": 162, "600 K": 181, "900 K": 184}, "gap_of_these_bands_eV": 0.59}, "structure": {"cell": {"a": 16.859, "b": 4.404, "c": 12.361, "beta": 126.41}, "sites": [["Ba", "4i", 0.1146, 0, 0.4621], ["Ba", "4i", 0.2272, 0, 0.8285], ["Mg", "4i", 0.0859, 0, 0.1501], ["Mg", "4i", 0.4644, 0, 0.1821], ["P", "4i", 0.1073, 0, 0.9564], ["P", "4i", 0.3529, 0, 0.7095], ["P", "4i", 0.4385, 0, 0.3881]], "relaxed_in": "r²SCAN+rVV10", "starting_structure": "a calculated one from the Alexandria database"}, "ground_state": {"method": "r²SCAN+rVV10", "program": "dft", "energy_above_hull_meV_per_atom": 11, "magnetic_order": "none"}, "notes_on_the_results": {"notes": ["The undoped crystal's own electrons and holes change the coefficient by 10 μV/K or more up to 10¹⁸ per cm³ at 600 K and up to 10¹⁹ at 900 K, and the second set's often at heavier doping and lower temperature too. Those values, of which some even have their sign reversed, hang on the gap, and on giving electrons and holes the same relaxation time. r²SCAN usually makes a gap too narrow. HSE06 gives these bands a gap of 0.94 eV.", "The bands have a gap of 0.59 eV, against a gap of 0.59 eV without spin–orbit coupling.", "Within 0.3 eV of their top, the valence bands have maxima at the zone-boundary point k = (1, 0, 0) (one valley). Here k is in the reciprocal axes of the conventional cell. Valleys with a barrier of under 15 meV between them count as one. Where two bands cross, the interpolation can make the crossing look like a valley.", "The sums count the calculated bands' states within 1.2 eV of the band edges, with BoltzTraP2's limit on the Fermi function's argument (fd._FD_XMAX) set to 60. For the second set, our script finds the mean squared velocity at each energy in bins of 0.005 meV, on up to eight randomly shifted k-meshes.", "BoltzTraP2 interpolated the bands from 507 k-points that symmetry leaves distinct, and misses further points near the edges by about 1 meV. The crystal's lattice planes lie up to 9.9 Å apart, so each k-point near a band edge was put on a line of 12 across the zone, at right angles to those planes. As a check, the sums were repeated with lines of half as many, and with a Fourier series that is smoother from one line to the next, each time with other random shifts. That changes the given tables of Seebeck coefficients and conductivities by 2% or less, with a coefficient's size taken as at least 86 μV/K and at most 500. A Seebeck mass is also null where the coefficient is under 10 μV/K in size.", "The values without an axis are for grains of all orientations side by side. In so low a symmetry the axes are the conductivity's principal ones, which are found anew at each doping and temperature. It can conduct under 5% as well along the third as it does at best, so the coefficient there is of little use, and a few carriers of the other sign can set it.", "The remaining notes are on the crystal's structure and ground state.", "At its size, the gap in r²SCAN+rVV10 is typically 20 to 40% too narrow, by our tests, and can be under half the real one."]}, "run_times": {"this_property": ["r²SCAN single point (14 atoms, 30 k-points): 8 s on 4 vCPUs (AMD EPYC).", "r²SCAN single point (14 atoms, 120 k-points): 7 s on 16 vCPUs (AMD EPYC).", "r²SCAN single point with band energies, 2 runs (14 atoms, 81 k-points): 8 s (bands at 34 k-points) and 13 s (bands at 139 k-points) on 16 vCPUs (AMD EPYC).", "r²SCAN+SOC single point with band energies, 3 runs (14 atoms, 60 k-points): from 19 s (bands at 36 k-points) to 53 s (bands at 147 k-points) on 16 vCPUs (AMD EPYC), summing to 2.0 min.", "r²SCAN+SOC single point with band energies, 2 runs (14 atoms, 60 k-points): 45 s (bands at 129 k-points) and 2.7 min (bands at 130 k-points) on 16 vCPUs (Intel Xeon).", "BoltzTraP2, band interpolation and Boltzmann transport, 3 runs (14 atoms, 8 bands): from 8 s to 11 s (both of those: 507 irreducible k-points) on 4 vCPUs (AMD EPYC), summing to 30 s.", "BoltzTraP2, band interpolation and search for valleys (14 atoms, 8 bands, 254 irreducible k-points): 3 s on 4 vCPUs (Intel Xeon).", "Together these used 97 vCPU-minutes."]}}